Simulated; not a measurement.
{"formula": "Y2IrIn8", "space_group": "P4/mmm", "property": "optical response and colour of a metal", "method": {"name": "r²SCAN", "program": "dft", "known_error": "In our tests on 21 metals, its reflectance near 633 nm missed the measured one by 4 percentage points in the median, but by 19 to 28 in copper, TiN and AuAl₂, and in an earlier test by 38 in VN."}, "notes": ["The spectrum is that of independent particles, without local fields or spin–orbit coupling. The free electrons' damping isn't calculated, but taken as 0.1 eV. The transitions between bands are smeared by 0.1 eV, and their lifetimes, which would smooth peaks and dips, are left out.", "A reflectance is a flat surface's at normal incidence, and the colour is that of its mirror reflection in daylight. They and ε are means over polarisations. The film is free-standing and has that mean ε, and the sunlight is AM1.5G. The sphere is far smaller than the wavelength, and a value for a range is a mean over photon energy.", "The lowest plasmon is taken as the first energy at which ε₁ rises through zero with an ε₂ under 2, or under 5 if that zero is sharp. The strongest peak of energy loss can lie far higher. Over 8 eV ε₁ often grazes zero, so the plasmon can be many eV wide, and another zero could have counted. Its energy hasn't been tested against measurement."], "structure": {"cell": {"a": 4.624, "c": 12.094}, "sites": [["Y", "2g", 0, 0, 0.308], ["Ir", "1a", 0, 0, 0], ["In", "2e", 0, 0.5, 0.5], ["In", "2h", 0.5, 0.5, 0.3074], ["In", "4i", 0, 0.5, 0.1229]], "relaxed_in": "r²SCAN", "starting_structure": "a calculated one, made by putting other elements into a structure from the Materials Project or the Crystallography Open Database and relaxing it with the learned potential PET-OMat"}, "values": {"unscreened_plasma_energy_of_free_electrons_eV": 4.85, "least_unscreened_plasma_energy_over_polarisations_eV": 3.53, "polarisation_of_plasmon_and_onset": "across c", "lowest_plasmon_eV": 12.33, "interband_onset_eV": null, "reflectance_percent": {"450 nm": 63, "550 nm": 63, "633 nm": 62, "650 nm": 62}, "permittivity_at_633_nm": {"ε1": -3.9, "ε2": 26}, "interband_ε2": {"0.5 eV": 46, "0.75 eV": 37, "1 eV": 37, "1.25 eV": 38, "1.5 eV": 33, "2 eV": 26, "3 eV": 11, "5 eV": 7.0}, "plasmonic_quality_−ε1/ε2_at_633_nm": 0.15, "colour_CIELAB": {"L*": 84, "a*": -1, "b*": 0, "C*": 1}, "sunlight_absorbed_by_an_opaque_piece_percent": 35, "daylight_through_a_10_nm_film_percent": 17, "width_of_hyperbolic_range_eV": 0.0, "absorption_of_a_small_sphere_in_water_um2_per_um3": {"400 to 700 nm": 14, "700 to 1350 nm": 4.2}, "mean_interband_ε2_from_800_to_2500_nm": 37}, "ground_state": {"method": "r²SCAN", "program": "dft", "energy_above_hull_meV_per_atom": 0, "magnetic_order": "none"}, "notes_on_the_results": {"notes": ["The free electrons' plasma energy is 4.85 eV (5.4 across c and 3.5 along c). The plasmon is given for light polarised across c, where the crystal conducts best. With the transitions between bands, the lowest plasmon lies at 12.33 eV, where that polarisation's ε₁ rises through zero and ε₂, with the free electrons' part, is 0.41.", "For light polarised across c, the ε₂ of the transitions between bands is already over 1 at 0.3 eV, the lowest energy that is looked at, so no onset is given. A clear window, in which it stays under 1 just above the plasmon, is looked for only where the plasmon lies under 5 eV.", "At 633 nm, by axis, ε is −7.9 + 23i across c and 3.9 + 34i along c. Depending on the polarisation, it reflects 63% across c and 60% along c, a contrast of 3 points.", "The absorption of a small sphere of it in water has no strong, clear peak between 0.5 and 5 eV, but rises to 75 μm² per μm³ by 5 eV. The sphere's plasmon needs ε₁ near −3.5 and a small ε₂.", "From 0.79 eV to 1.21 eV, ε₁ is negative for one polarisation and positive for another, and that is the widest of several such stretches. But to count as hyperbolic it has to be larger in size than ε₂ in both, and no such range is 0.05 eV wide. Within that stretch it comes nearest at 0.96 eV, where ε is −11 + 35i across c and 15 + 47i along c."]}, "run_times": {"this_property": ["r²SCAN single point with independent-particle optics (11 atoms, 256 k-points, 128-point k-mesh for the optics, 162 bands, k·p interpolation between the k-points): 1.9 min on 4 vCPUs (AMD EPYC)."]}}